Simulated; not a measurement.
{"step": "Al(C2H5)2Cl* → Al(C2H5)2* + Cl*", "face": "NiAl(110)", "about": "Part of a network of reactions for the thermal atomic layer deposition of NiAl on itself. The slab was cut from the crystal at rev-vdW-DF2's lattice (a = 2.881 Å), and is 6.2 Å thick, with its lowest 50% of atoms held and Al and Ni outermost. In rev-vdW-DF2 it had the lowest surface energy of 8 endings of 5 low-index faces that aren't polar, each in its smallest cell, at chemical potentials midway between those of the film's equilibria with its two neighbouring solids. In rev-vdW-DF2's tests of this slab with Cl, CO and an adatom, a finer k-mesh than the energies' moved an energy of adsorption by up to 0.02 eV (1.2%), a wider cell (where the site was the same) by 0.01 eV (1.1%), and more held layers by 0.04 eV (2.9%), where the percentages are of those energies' mean size.", "method": "Plane-wave PAW DFT in our DFT code. rev-vdW-DF2 made the structures and vibrations, from starts that learned potentials proposed, and r²SCAN+rVV10, optB88-vdW and RPBE are single points on those structures. optB88-vdW is close kin to rev-vdW-DF2, so their agreement shows little, and RPBE has no dispersion, so it binds large fragments too weakly. A star marks what is adsorbed. Each fragment is alone in its cell on a clean face, where a film that grows is crowded and rough. Energies are electronic, with no zero-point energy unless they say so. The slab is Al32Ni32, with its lowest 32 atoms held, in a cell of 0.94 nm² by 25 Å, with a dipole correction. Its k-mesh is 2×2 shifted for structures and 3×3 for energies, which are extrapolated from a Gaussian smearing of 0.2 eV. Each energy had a search for lower electronic states. rev-vdW-DF2's also tested for a magnet, and the other methods have spin only where it found one. Wavenumbers are with the slab held still, so by the reduced mass the stretch of a bond to one of its atoms is too low, by up to about half where that atom is much the lighter. Reactants and products are each at their lowest found, and apart, from runs that aren't among those timed here. Free molecules and solids were relaxed in rev-vdW-DF2 too, in cells and meshes of their own, and each method has one cutoff for them and the slab. Atoms count as bonded within 1.22 times the sum of their covalent radii plus 0.1 Å, and hollows of different stacking aren't told apart.", "search": "The learned potential PET-MAD began 18 scans and 40 guesses with the bonds half made, and refined the lowest, which it also tried at 24 other places. Another learned potential climbed from 32 copies of the lowest tops. DFT tried 4 of the lowest paths, and a lower one may exist. Moves between sites and conformers are taken to be faster than the step. One calculator jumped between all these structures, which is the likely cause of any warning on its trajectory's energy.", "known_errors": ["Against 15 barriers of small molecules on Ru, Rh, Ir and NiAl, derived from measurements (three are those of functionals that match molecular beams, one of them RPBE), the mean absolute error was 0.41 eV (46% of the mean size) in rev-vdW-DF2, 0.50 (55%) in r²SCAN+rVV10, 0.35 (39%) in optB88-vdW and 0.16 (18%) in RPBE. On average rev-vdW-DF2 put the 7 from the gas 0.56 eV (77%) too low, the 5 splittings on the surface 0.29 eV (31%) too low and the 3 recombinations 0.28 eV (22%) too high. In rev-vdW-DF2, 29 differences between them of over 0.2 eV (0.87 on average) were 58% off, and 86% had the right sign. So rev-vdW-DF2 missed our pass mark (0.2 eV and 25%, with differences under 50% off and 85% right in sign). RPBE met it. Trends between faces are barely tested. No measured case had a halogen, a precursor or a large ligand, or was on Mo or a silicide.", "In all 26 whole reactions that were checked against tabulated enthalpies (of metal halides, carbonyls and RuO₄), all four methods put the way from the gaseous precursor to the film too far uphill, by a mean 1.6 to 1.9 eV a molecule (47% to 57% of the mean size). Their spread doesn't show this error, and how it's shared among the steps is unknown.", "A random 162 steps were searched again on PET-MAD alone, about three times as hard and from another seed. In rev-vdW-DF2 its top was over 0.1 eV lower (about 14% of a typical barrier) in 24, and that much higher in 11. Only 10 of the lower ones were converged saddles that lead to the products, and those were at most 0.5 eV lower.", "As a test of the program alone, VASP made r²SCAN+rVV10 single points on the same structures for 1099 steps of smaller fragments without spin. Its barriers differed from our DFT code's by a mean 0.004 eV (0.6% of their mean size), and by at most 0.03."], "outcome": "In DFT a rough band between a minimum of the reactants and one of the products showed no saddle above both, so the top is the highest minimum on it.", "top_above_the_reactants_eV": {"rev-vdW-DF2": 0.17, "r²SCAN+rVV10": 0.08, "optB88-vdW": 0.23, "RPBE": 0.34, "range": "0.26 eV, 127% of their mean size (0.15 eV without RPBE)"}, "top_above_the_free_molecule_eV": {"rev-vdW-DF2": -1.17, "r²SCAN+rVV10": -1.39, "optB88-vdW": -1.18, "RPBE": 0.1, "range": "1.49 eV, 155% of their mean size (0.22 eV without RPBE)", "signs": "differ, but only by RPBE's"}, "reaction_energy_eV": {"rev-vdW-DF2": 0.17, "r²SCAN+rVV10": 0.05, "optB88-vdW": 0.26, "RPBE": 0.24, "range": "0.21 eV, 117% of their mean size (0.21 eV without RPBE)", "signs": "agree"}, "rates": {"about": "By transition-state theory, at kT/h over the highest in free energy of the top and the two sides, with no tunnelling, diffusion or count of equivalent paths. Where two fragments meet, a constant is per site, and is to be multiplied by both coverages. The adsorbate's atoms vibrate harmonically on a rigid slab, with imaginary modes and those under 50 cm⁻¹ raised to that, which understates the entropy of what is loosely bound.", "°C": [200, 300, 400], "forward": {"rev-vdW-DF2_zero_point_change_to_the_top_eV": -0.01, "rev-vdW-DF2_prefactor_over_the_top_at_300_°C_per_s": "3.6e+13", "log10_rate_constant_per_s": {"rev-vdW-DF2": [11.7, 12.1, 12.4], "r²SCAN+rVV10": [12.8, 13.0, 13.1], "optB88-vdW": [10.9, 11.4, 11.8], "RPBE": [10.0, 10.7, 11.2], "range": [2.8, 2.3, 1.9], "range_without_RPBE": [1.9, 1.6, 1.3]}}, "backward": {"rev-vdW-DF2_zero_point_change_to_the_top_eV": 0.0, "rev-vdW-DF2_prefactor_over_the_top_at_300_°C_per_s": "1.2e+13", "log10_rate_constant_per_s": {"rev-vdW-DF2": [12.9, 13.0, 13.1], "r²SCAN+rVV10": [12.7, 12.8, 12.9], "optB88-vdW": [13.0, 13.1, 13.1], "RPBE": [11.9, 12.2, 12.4], "range": [1.1, 0.9, 0.7], "range_without_RPBE": [0.3, 0.3, 0.2]}}, "from_the_gas": {"about": "Of an ideal gas that is trapped at every collision, and then either leaves or takes this step, on 15 sites a nm².", "collisions_per_site_and_s_at_10_Pa": [7400.0, 6700.0, 6200.0], "log10_chance_per_collision": {"rev-vdW-DF2": [0.0, 0.0, 0.0], "r²SCAN+rVV10": [0.0, 0.0, 0.0], "optB88-vdW": [0.0, 0.0, 0.0], "RPBE": [-5.4, -5.0, -4.7], "range": [5.4, 5.0, 4.7], "range_without_RPBE": [0.0, 0.0, 0.0]}}}, "in_rev-vdW-DF2": {"apart": {"Al(C2H5)2Cl*": "Al to 2 Al and 1 Ni; Cl to 1 Al", "Al(C2H5)2*": "Al to 2 Al and 2 Ni", "Cl*": "Cl to 1 Al and 2 Ni"}, "along_the_path": {"before": {"eV_against_the_top_on_the_structures_mesh": -0.02, "parting_Al1–Cl16_Å": 2.35, "bonded": "Al to 2 Al and 2 Ni; Cl to 1 Ni"}, "top": {"eV_against_the_top_on_the_structures_mesh": 0.0, "parting_Al1–Cl16_Å": 3.25, "bonded": "Al to 2 Al and 2 Ni; Cl to 1 Al and 2 Ni"}, "after": {"eV_against_the_top_on_the_structures_mesh": 0.0, "parting_Al1–Cl16_Å": 3.25, "bonded": "Al to 2 Al and 2 Ni; Cl to 1 Al and 2 Ni"}}, "at_the_top": {"bonds_to_the_slab_Å": {"Al1–Ni(s)": [2.44, 2.68], "Al1–Al(s)": [2.92, 2.98], "Cl16–Al(s)": [2.33], "Cl16–Ni(s)": [2.57, 2.63]}, "own_bonds_Å": {"Al1–C2": 2.0, "C2–C5": 1.53, "Al1–C9": 2.01, "C9–C12": 1.53}, "bader_charge_e": -0.21, "bader_charges_e": {"Al1": 1.93, "C2": -0.65, "C5": 0.03, "C9": -0.66, "C12": 0.03, "Cl16": -0.72}, "work_function_eV": {"clean": 4.89, "with_it": 4.61}, "d_band_centre_of_the_bonded_atoms_when_clean_eV": -1.53, "largest_move_of_a_slab_atom_Å": 0.16, "wavenumbers_cm-1": "29 46 51 58 72 76 86 95 120 134 147 196 209 213 269 281 509 543 588 633 872 893 929 933 970 972 1149 1152 1200 1205 1357 1359 1381 1388 1429 1435 1446 1449 2877 2891 2903 2908 2923 2925 2954 2961 2975 2982", "structure_Å": "Al1 0.00 0.00 2.02; C2 1.34 -0.97 3.15; H3 0.73 -1.35 4.01; H4 1.76 -1.88 2.68; C5 2.47 -0.07 3.66; H6 3.10 -0.58 4.40; H7 2.09 0.85 4.13; H8 3.14 0.24 2.84; C9 -1.41 0.89 3.14; H10 -0.81 1.36 3.95; H11 -1.93 1.72 2.64; C12 -2.44 -0.08 3.75; H13 -3.11 -0.49 2.97; H14 -1.97 -0.94 4.25; H15 -3.08 0.42 4.49; Cl16 -1.24 -3.00 1.83; Al(s) -1.87 0.93 -0.02; Al(s) 1.57 -1.46 -0.05; Ni(s) 0.66 0.88 -0.15; Ni(s) -0.94 -1.33 -0.10; Al(s) -0.09 -3.87 0.00; Ni(s) -2.73 -3.86 -0.16"}}, "notes": ["No barrier was sought between the gas and its adsorbed state."], "run_times": ["a search for a fragment's poses with the learned potential PET-MAD (80 atoms): 486 s on 16 vCPUs (AMD EPYC).", "a search for a step's saddles with the learned potential PET-MAD (80 atoms): 599 s on 16 vCPUs (AMD EPYC).", "rev-vdW-DF2 search for a saddle and its ends in our DFT code, with the learned potential PET-MAD choosing the steps, 2 runs (80 atoms): 83 to 1,009 s each on 16 vCPUs (AMD EPYC).", "rev-vdW-DF2 relaxation of a slab in our DFT code (64 atoms): 23 s on 16 vCPUs (AMD EPYC).", "rev-vdW-DF2 single point on a slab in our DFT code, with a search for lower electronic states, 3 runs (64 to 80 atoms): 12 to 265 s each on 16 vCPUs (AMD EPYC, Intel Xeon).", "r²SCAN+rVV10 single point on a slab in our DFT code, with a search for lower electronic states, 2 runs (64 to 80 atoms): 68 to 146 s each on 16 vCPUs (AMD EPYC).", "optB88-vdW single point on a slab in our DFT code, with a search for lower electronic states, 2 runs (64 to 80 atoms): 25 to 137 s each on 16 vCPUs (AMD EPYC, Intel Xeon).", "RPBE single point on a slab in our DFT code, with a search for lower electronic states, 2 runs (64 to 80 atoms): 17 to 34 s each on 16 vCPUs (AMD EPYC).", "searches for saddles and their ends with a learned potential, and not DFT (80 atoms): 19 s on one shared H100.", "rev-vdW-DF2 force constants of an adsorbate by finite differences in our DFT code, 3 runs (80 atoms): 327 to 493 s each on 16 vCPUs (AMD EPYC)."]}